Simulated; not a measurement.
{"formula": "Ba2CaPd2", "space_group": "Immm", "property": "orbital make-up of the electronic states", "method": {"name": "r²SCAN, with Löwdin's projections of the states", "program": "our DFT code", "known_error": "In our tests on 61 crystals, our DFT code and VASP agreed within 0.05 eV on a centre and 1 point on a share nine times in ten, but another choice of orbitals often changes a share by 10 to 60% of itself, and typically moves a centre by 0.1 eV, or by 0.3 for an early metal's d and 0.7 for a metal's p."}, "notes": ["Our DFT code projects the states on free atoms' orbitals, made orthogonal by Löwdin's method, and our own script averages over energy, so counts and shares are approximate.", "A shell's centre is the mean energy of the middle 80% of its filled states, over all its element's atoms, and its marks are the means around their 10% and 90% points. Its count includes its share of the bonds, so a formally empty shell has one too.", "Energies are from the Fermi level, and states are counted down to −12 eV, or −17 for Ba 5p. A shell may have gaps between its marks, so its centre is a mean and needn't be a level. Weight in a distant band can pull a mark far out, and the centre too.", "Densities of states are of both spins, and are converged to about 5%, except beside narrow peaks and in dips. Those at the Fermi level are averaged over about 0.1 eV, so beside a steep edge they take in its tail.", "The rest of the states lies in shells that aren't named, such as most elements' outer s, or in no orbital, as between the atoms. Most metals' empty p shells aren't projected on, so their neighbours' counts and shares take in part of that weight.", "The empty d shells of Ba and Ca are projected on for the shares, and not for the counts.", "The d shells of Ba and Ca are wide enough to take in part of the neighbours' states, so their weight at the Fermi level can be too high.", "These states are calculated without spin–orbit coupling, which would split Ba 5p."], "structure": {"cell": {"a": 4.304, "b": 7.126, "c": 10.657}, "sites": [["Ba", "4i", 0, 0, 0.3127], ["Ca", "2b", 0, 0.5, 0.5], ["Pd", "4g", 0, 0.2972, 0]], "relaxed_in": "r²SCAN", "starting_structure": "a calculated one from the Alexandria database"}, "values": {"filled_shells": {"Ba 5p": {"electrons_per_atom": 6.0, "centre_eV": -14.13, "lower_mark_eV": -14.4, "upper_mark_eV": -13.9}, "Pd 4d": {"electrons_per_atom": 9.7, "centre_eV": -2.66, "lower_mark_eV": -3.2, "upper_mark_eV": -2.1}}, "states_at_the_fermi_level_per_eV_per_atom": 0.57, "mean_states_per_eV_per_atom_in_ranges_from_the_fermi_level": {"−1.5 to 0 eV": 0.42, "−0.3 to 0 eV": 0.57, "0 to 0.3 eV": 0.6, "0 to 1.5 eV": 1.01}, "shares_at_the_fermi_level_percent": {"Ba 5d": 48, "Ca 3d": 11, "Pd 4d": 8, "the rest": 32}, "states_at_the_fermi_level_per_eV_per_atom_of_its_element": {"Ba 5d": 0.68, "Ca 3d": 0.32, "Pd 4d": 0.12}}, "ground_state": {"method": "r²SCAN", "program": "our DFT code", "energy_above_hull_meV_per_atom": 73, "magnetic_order": "none"}, "notes_on_the_results": {"notes": ["Within 1.5 eV of the Fermi level the density of states, per eV and atom and averaged over about 0.1 eV, is highest (1.63) at +1.15 eV. Within 1.5 eV of the Fermi level it is lowest (0.31) at −0.90 eV."]}, "run_times": {"this_property": ["Our DFT code, r²SCAN single point with density of states, 2 runs (5 atoms, 10×10×10 k-mesh, 18×18×18 k-mesh for the density of states): 34 to 39 s each on 16 vCPUs (AMD EPYC).", "Of these, the runs added for the analysis of the shells (methods run: r²SCAN) used 9.1 vCPU-minutes.", "Of these, the runs added for the analysis of the Fermi level (methods run: r²SCAN) used 10 vCPU-minutes.", "A calculation may also rest on runs that weren't added for it."]}}